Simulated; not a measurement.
{"formula": "RbCuAsSe3", "space_group": "P2_1/m", "property": "relaxed structure and formation energy", "method": {"name": "r²SCAN+rVV10", "program": "dft"}, "notes": ["A learned potential took the relaxation's first steps, and DFT finished it. No distortion of lower symmetry was looked for, except any that an order of spins or orbitals brings, so the crystal may be unstable against one.", "The hull is built from a list of measured and predicted phases of these elements, in the same method. Most of those were relaxed by a learned potential and then loosely by DFT, which in a few left the potential's cell as it was.", "In our tests the cohesive energies of 22 transition metals missed by 0.4 eV per atom on average, and a compound carries its elements' errors in proportion.", "The states at the Fermi level are averaged over about 0.1 eV.", "A label such as Se1 counts that element's sites, in the structure's order.", "The formation energy is relative to bcc Rb, fcc Cu, grey As and trigonal Se.", "Our list of phases has no other structure of this formula, so none was compared."], "structure": {"cell": {"a": 9.173, "b": 3.848, "c": 9.513, "beta": 112.25}, "sites": [["Rb", "2e", 0.2111, 0.25, 0.2507], ["Cu", "2e", 0.0693, 0.25, 0.5883], ["As", "2e", 0.6672, 0.25, 0.13], ["Se", "2e", 0.1309, 0.25, 0.8631], ["Se", "2e", 0.5289, 0.25, 0.845], ["Se", "2e", 0.7887, 0.25, 0.4501]], "relaxed_in": "r²SCAN+rVV10", "before_relaxation": {"source": "a calculated one from the Alexandria database", "space_group": "P2_1/m", "cell": {"a": 9.383, "b": 3.939, "c": 9.721, "beta": 112.62}, "sites": [["Rb", "2e", 0.2072, 0.25, 0.2447], ["Cu", "2e", 0.0712, 0.25, 0.5875], ["As", "2e", 0.6652, 0.25, 0.1321], ["Se", "2e", 0.1358, 0.25, 0.8587], ["Se", "2e", 0.5311, 0.25, 0.8507], ["Se", "2e", 0.7928, 0.25, 0.4544]]}}, "values": {"formation_energy_eV_per_atom": -0.482, "energy_above_hull_meV_per_atom": 66, "cohesive_energy_eV_per_atom": 3.17, "band_gap_eV": 0.0, "states_at_fermi_level_per_eV_per_atom": 0.54, "unenhanced_sommerfeld_coefficient_mJ_per_K2_per_mol_of_atoms": 1.27, "density_g_per_cm3": 4.92, "volume_Å3_per_atom": 25.9, "magnetic_order": "none", "dimensions_of_bonding": 3, "is_polar": false, "nearest_neighbours_Å": {"Cu–Se": 2.41, "As–Se": 2.52, "Rb–Se": 3.44}, "neighbours": {"Rb": "7 Se (4 at 3.44 and 3 at 3.48 Å)", "Cu": "4 Se (1 at 2.41, 2 at 2.43 and 1 at 2.46 Å) and 2 Cu at 2.55 Å [CuSe₄ tetrahedron, angles 104 to 116°]", "As": "6 Se at 2.52 to 2.82 Å [AsSe₆ octahedron, uneven bonds, angles 85 to 95°]", "Se1": "1 Cu at 2.46 Å, 2 As at 2.65 Å and 3 Rb at 3.48 Å", "Se2": "3 As (1 at 2.52 and 2 at 2.71 Å) and 2 Rb at 3.44 Å", "Se3": "3 Cu (1 at 2.41 and 2 at 2.43 Å), 1 As at 2.82 Å and 2 Rb at 3.44 Å"}, "shortest_distances_of_other_pairs_Å": {"Rb–Rb": 3.85, "Rb–Cu": 3.89}, "lowest_mixture_of_other_formulas": [{"formula": "Rb2CuAs3Se6", "space_group": "P2_1/c", "share_of_atoms": 0.571, "formation_energy_eV_per_atom": -0.548, "structure_is_by_analogy": true}, {"formula": "RbCu2Se2", "space_group": "I4/mmm", "share_of_atoms": 0.238, "formation_energy_eV_per_atom": -0.65, "structure_is_by_analogy": true}, {"formula": "RbAsSe3", "space_group": "P2_1", "share_of_atoms": 0.119, "formation_energy_eV_per_atom": -0.589, "structure_is_by_analogy": true}, {"formula": "CuSe2", "space_group": "Pnnm", "share_of_atoms": 0.071, "formation_energy_eV_per_atom": -0.147, "structure_is_from": "the Materials Project"}], "energy_above_that_mixture_meV_per_atom": 66}, "notes_on_the_results": {"notes": ["Through its 4 Se, Cu shares edges with 2 Cu and 2 As, and corners with 2 Cu (Cu–Se–Cu 105°) and 1 As. Through its 6 Se, As shares edges with 2 Cu and 4 As, and a corner with 1 Cu. That count leaves out Rb.", "No lower state came from starting with parallel or opposed spins."], "on_the_method": {"known_error": "On compounds with a large volume per atom in our tests, it missed measured formation enthalpies by 0.06 eV per atom and volumes by 1.7% on average. Its competing phases and elements may have used any of our builds. Put on one zero, their energies agreed within 0.13 meV per atom in nine of ten, but about one magnetic run in fifty ended in another state."}}, "run_times": {"relaxation_and_ground_state": ["The learned potential PET-MAD, first guess at the structure, which DFT may not use (12 atoms): 11 s on 4 vCPUs (Intel Xeon).", "r²SCAN+rVV10 single point (12 atoms, 32 k-points, spin-polarised): 39 s on 4 vCPUs (Intel Xeon).", "r²SCAN+rVV10 single point, 11 runs: from 5 s (12 atoms, 120 k-points, light settings) to 51 s (24 atoms, 60 k-points, spin-polarised, light settings) on 16 vCPUs (Intel Xeon), summing to 3.6 min.", "r²SCAN+rVV10 relaxation (12 atoms, 120 k-points, 8 steps): 32 s on 16 vCPUs (Intel Xeon).", "r²SCAN+rVV10 single point with band energies (12 atoms, 144 k-points, bands at 234 k-points): 20 s on 16 vCPUs (Intel Xeon).", "Together these used 74 vCPU-minutes."]}}